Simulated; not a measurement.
{"formula": "ScSi", "space_group": "Cmcm", "property": "Bader charges", "method": {"name": "r²SCAN, with Bader's analysis of the density", "program": "our DFT code", "known_error": "In our tests on over 100 crystals, our DFT code's and VASP's mean charges of an element differed by 0.01 e in the median, and by about 0.3 e at most, in perchlorates, where our DFT code's match a calculation with all the electrons."}, "notes": ["A Bader charge is not an oxidation state: in a salt it's usually smaller, and in an alloy it also counts how the atoms share the space.", "Our own script averages the atoms' charges, and gives any maximum of the density on a bond between two like atoms of a non-metal or metalloid to those atoms.", "Electrons between the atoms, as in an electride, count as an atom's unless the density has a maximum there.", "The remaining notes are on the crystal's structure and ground state.", "A crystal with this formula and space group has been made, but this one began from another, predicted structure, and needn't have the same arrangement of atoms."], "caution": "The crystal's structure or ground state is in some doubt; see the notes after the results.", "values": {"mean_charges_e": {"Sc": 1.45, "Si": -1.45}, "mean_basin_volumes_Å3": {"Sc": 11.9, "Si": 24.4}}, "structure": {"cell": {"a": 4.037, "b": 11.985, "c": 5.994}, "sites": [["Sc", "4c", 0, 0.0479, 0.25], ["Sc", "4c", 0, 0.7771, 0.25], ["Si", "8f", 0, 0.3996, 0.0491]], "relaxed_in": "r²SCAN", "starting_structure": "a calculated one from the Alexandria database"}, "ground_state": {"method": "r²SCAN", "program": "our DFT code", "energy_above_hull_meV_per_atom": 36, "magnetic_order": "none"}, "notes_on_the_results": {"notes": ["The remaining notes are on the crystal's structure and ground state.", "The crystal lies 36 meV per atom above another structure of this formula, one from the Materials Project in space group Cmcm too but with its atoms arranged differently."]}, "run_times": {"this_property": ["Our DFT code, r²SCAN single point with Bader charges (8 atoms, 672 k-points): 20 s on 4 vCPUs (AMD EPYC)."]}}